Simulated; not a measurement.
{"formula": "CaScNi2Ge2", "space_group": "P-3m1", "property": "relaxed structure and formation energy", "method": {"name": "r²SCAN", "program": "dft", "known_error": "On alloys and other crystals with few anions or none in our tests, it missed measured formation enthalpies by 0.05 eV per atom and volumes by 1.5% on average. Its competing phases and elements may have used any of our builds. Put on one zero, their energies agreed within 0.13 meV per atom in nine of ten, but about one magnetic run in fifty ended in another state."}, "notes": ["A learned potential took the relaxation's first steps, and DFT finished it. No distortion of lower symmetry was looked for, except any that an order of spins or orbitals brings, so the crystal may be unstable against one.", "The hull is built from a list of measured and predicted phases of these elements, in the same method. Most of those were relaxed by a learned potential and then loosely by DFT, which in a few left the potential's cell as it was.", "In our tests the cohesive energies of 22 transition metals missed by 0.4 eV per atom on average, and a compound carries its elements' errors in proportion.", "The states at the Fermi level are averaged over about 0.1 eV.", "Our list of phases has no other structure of this formula, so none was compared."], "values": {"formation_energy_eV_per_atom": -0.724, "energy_above_hull_meV_per_atom": 0, "cohesive_energy_eV_per_atom": 4.59, "band_gap_eV": 0.0, "states_at_fermi_level_per_eV_per_atom": 0.51, "unenhanced_sommerfeld_coefficient_mJ_per_K2_per_mol_of_atoms": 1.2, "density_g_per_cm3": 5.52, "volume_Å3_per_atom": 17.43, "magnetic_order": "none", "dimensions_of_bonding": 3, "is_polar": false, "nearest_neighbours_Å": {"Ni–Ge": 2.42, "Sc–Ni": 2.71, "Ca–Ge": 3.15}, "neighbours": {"Ca": "6 Ge at 3.15 Å, 6 Ni at 3.28 Å and 2 Sc at 3.47 Å", "Sc": "6 Ni at 2.71 Å, 6 Ge at 2.80 Å and 2 Ca at 3.47 Å", "Ni": "4 Ge (3 at 2.42 and 1 at 2.67 Å), 3 Sc at 2.71 Å and 3 Ca at 3.28 Å", "Ge": "4 Ni (3 at 2.42 and 1 at 2.67 Å), 3 Sc at 2.80 Å and 3 Ca at 3.15 Å"}, "shortest_distances_of_other_pairs_Å": {"Ni–Ni": 3.46, "Ge–Ge": 3.74}, "lowest_mixture_of_other_formulas": [{"formula": "CaNiGe", "space_group": "P2_1/c", "share_of_atoms": 0.5, "formation_energy_eV_per_atom": -0.585, "structure_is_from": "Alexandria"}, {"formula": "ScNiGe", "space_group": "Pnma", "share_of_atoms": 0.5, "formation_energy_eV_per_atom": -0.849, "structure_is_from": "the Materials Project"}], "energy_above_that_mixture_meV_per_atom": -6}, "structure": {"cell": {"a": 4.175, "c": 6.93}, "sites": [["Ca", "1a", 0, 0, 0], ["Sc", "1b", 0, 0, 0.5], ["Ni", "2d", "1/3", "2/3", 0.3209], ["Ge", "2d", "1/3", "2/3", 0.7065]], "relaxed_in": "r²SCAN", "before_relaxation": {"source": "a guess, made by putting other elements into another crystal's structure, and relaxing or resizing it with learned potentials", "space_group": "P-3m1", "cell": {"a": 4.189, "c": 6.868}, "sites": [["Ca", "1a", 0, 0, 0], ["Sc", "1b", 0, 0, 0.5], ["Ni", "2d", "1/3", "2/3", 0.3217], ["Ge", "2d", "1/3", "2/3", 0.7085]]}}, "notes_on_the_results": {"notes": ["The formation energy is relative to fcc Ca, hcp Sc (ferromagnetic in r²SCAN, unlike the real metal; the moments lower that metal by about 40 meV per Sc atom), ferromagnetic fcc Ni and diamond Ge.", "The relaxed crystal is itself among the listed phases, one built by analogy with a form of LaScNi₂Ge₂.", "No lower state came from starting with parallel or opposed spins."]}, "run_times": {"relaxation_and_ground_state": ["The learned potential PET-OMat, first guess at the structure, which DFT may not use (6 atoms): 9 s on 4 vCPUs (Intel Xeon).", "r²SCAN single point, 11 runs: from 8 s (6 atoms, 375 k-points, spin-polarised, light settings) to 23 s (12 atoms, 225 k-points, spin-polarised, light settings) on 4 vCPUs (AMD EPYC), summing to 2.5 min.", "r²SCAN single point, 2 runs (12 atoms, 250 k-points, spin-polarised, light settings): 17 to 21 s each on 16 vCPUs (AMD EPYC).", "r²SCAN relaxation (6 atoms, 450 k-points, 6 steps): 19 s on 4 vCPUs (AMD EPYC).", "r²SCAN single point with band energies (6 atoms, 450 k-points, bands at 231 k-points): 25 s on 4 vCPUs (AMD EPYC).", "Together these used 24 vCPU-minutes."]}}